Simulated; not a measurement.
{"formula": "Ba2TiSe3S", "space_group": "Immm", "property": "orbital make-up of the electronic states", "method": {"name": "r²SCAN+rVV10, with Löwdin's projections of the states", "program": "our DFT code", "known_error": "In our tests on 61 crystals, our DFT code and VASP agreed within 0.05 eV on a centre and 1 point on a share nine times in ten, but another choice of orbitals often changes a share by 10 to 60% of itself, and typically moves a centre by 0.1 eV, or by 0.3 for an early metal's d and 0.7 for a metal's p."}, "notes": ["Our DFT code projects the states on free atoms' orbitals, made orthogonal by Löwdin's method, and our own script averages over energy, so counts and shares are approximate.", "A shell's centre is the mean energy of the middle 80% of its filled states, over all its element's atoms, and its marks are the means around their 10% and 90% points. Its count includes its share of the bonds, so a formally empty shell has one too.", "Energies are from the Fermi level, and states are counted down to −17 eV. A shell may have gaps between its marks, so its centre is a mean and needn't be a level. Weight in a distant band can pull a mark far out, and the centre too.", "Densities of states are of both spins, and are converged to about 5%, except beside narrow peaks and in dips. Those at the Fermi level are averaged over about 0.1 eV, so beside a steep edge they take in its tail.", "The rest of the states lies in shells that aren't named, such as most elements' outer s, or in no orbital, as between the atoms. Most metals' empty p shells aren't projected on, so their neighbours' counts and shares take in part of that weight.", "The empty d shell of Ba is projected on for the shares, and not for the counts.", "The d shell of Ba is wide enough to take in part of the neighbours' states, so its weight at the Fermi level can be too high.", "These states are calculated without spin–orbit coupling, which would split Ba 5p and Se 4p."], "caution": "The crystal's structure or ground state is in some doubt; see the notes after the results.", "structure": {"cell": {"a": 4.757, "b": 4.969, "c": 16.338}, "sites": [["Ba", "4i", 0, 0, 0.3589], ["Ti", "2a", 0, 0, 0], ["Se", "2d", 0.5, 0, 0.5], ["Se", "4i", 0, 0, 0.1612], ["S", "2b", 0, 0.5, 0.5]], "relaxed_in": "r²SCAN+rVV10", "starting_structure": "a calculated one from the Alexandria database"}, "values": {"filled_shells": {"Ba 5p": {"electrons_per_atom": 6.0, "centre_eV": -12.49, "lower_mark_eV": -13.2, "upper_mark_eV": -11.6}, "Ti 3d": {"electrons_per_atom": 2.7, "centre_eV": -2.95, "lower_mark_eV": null, "upper_mark_eV": -1.4}, "Se 4p": {"electrons_per_atom": 5.1, "centre_eV": -1.87, "lower_mark_eV": -3.8, "upper_mark_eV": -0.5}, "S 3p": {"electrons_per_atom": 4.9, "centre_eV": -2.8, "lower_mark_eV": -4.5, "upper_mark_eV": -0.6}}, "states_at_the_fermi_level_per_eV_per_atom": 0.033, "mean_states_per_eV_per_atom_in_ranges_from_the_fermi_level": {"−1.5 to 0 eV": 0.79, "−0.3 to 0 eV": 0.19, "0 to 0.3 eV": 0.024, "0 to 1.5 eV": 0.34}, "shares_at_the_fermi_level_percent": {"Se 4p": 47, "S 3p": 33, "Ti 3d": 13, "Ba 5d": 5, "the rest": 2}, "states_at_the_fermi_level_per_eV_per_atom_of_its_element": {"Ba 5d": 0.005, "Ti 3d": 0.03, "Se 4p": 0.036, "S 3p": 0.076}}, "ground_state": {"method": "r²SCAN+rVV10", "program": "our DFT code", "energy_above_hull_meV_per_atom": 25, "magnetic_order": "none"}, "notes_on_the_results": {"notes": ["Part of Ti 3d lies far down, among the s bands, which pull its lower mark down to −7.3 eV, so that isn't given as a value.", "Within 1.5 eV of the Fermi level the density of states, per eV and atom and averaged over about 0.1 eV, is highest (1.14) at −0.45 eV. It stays above half of that from −2.08 to −0.28 eV, which reaches beyond those 1.5 eV. Within 1.5 eV of the Fermi level it is lowest (0.018) at +0.05 eV.", "The remaining notes are on the crystal's structure and ground state.", "The ground state's bands, in r²SCAN+rVV10, touch or overlap only slightly, and that functional can close a real gap."]}, "run_times": {"this_property": ["Our DFT code, r²SCAN+rVV10 single point with density of states, 2 runs (7 atoms, 8×8×8 k-mesh, 15×15×15 k-mesh for the density of states): 36 s each on 16 vCPUs (AMD EPYC).", "Of these, the runs added for the analysis of the shells (methods run: r²SCAN+rVV10) used 9.6 vCPU-minutes.", "Of these, the runs added for the analysis of the Fermi level (methods run: r²SCAN+rVV10) used 9.6 vCPU-minutes.", "A calculation may also rest on runs that weren't added for it."]}}